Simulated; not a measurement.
{"formula": "Rb2TiSi6O15", "space_group": "Cc", "property": "refractive index and optical absorption", "method": {"name": "r²SCAN by independent particles, moved to HSE06's gap, without excitons, local fields, phonons or spin–orbit coupling", "program": "dft", "known_error": "In our tests on 54 crystals with direct gaps over 1.2 eV, it missed the refractive index measured below the gap by 3% on average, while Abbe numbers were about a quarter too high, and absorption near the edge was often only half the measured."}, "notes": ["The onsets share the error of HSE06's gap. In our tests on 35 oxides of early transition metals to which it gave over 4 eV, HSE06's gap was always wider than the measured one, mostly an edge of absorption, by 1.0 eV on average.", "Coordinates of k are in the reciprocal axes of the conventional cell.", "The remaining notes are on the crystal's structure and ground state.", "In a wide-gap oxide of Ti, V, Nb, Ta, Mo or W, the gap in r²SCAN is typically 0 to 15% below the measured edge of absorption, by our tests."], "structure": {"cell": {"a": 12.765, "b": 7.346, "c": 15.123, "beta": 105.09}, "sites": [["Rb", "4a", 0, 0.1237, 0], ["Rb", "4a", 0.0167, 0.3682, 0.3319], ["Ti", "4a", 0.283, 0.2601, 0.9274], ["Si", "4a", 0.0578, 0.1787, 0.7673], ["Si", "4a", 0.2222, 0.4315, 0.5615], ["Si", "4a", 0.2359, 0.0743, 0.2778], ["Si", "4a", 0.2871, 0.0278, 0.5906], ["Si", "4a", 0.3242, 0.4488, 0.2665], ["Si", "4a", 0.4962, 0.1022, 0.0775], ["O", "4a", 0.0443, 0.3012, 0.6762], ["O", "4a", 0.0971, 0.4997, 0.5501], ["O", "4a", 0.1057, 0.0214, 0.2498], ["O", "4a", 0.1343, 0.2765, 0.8545], ["O", "4a", 0.2164, 0.2096, 0.556], ["O", "4a", 0.2374, 0.1405, 0.027], ["O", "4a", 0.2364, 0.2968, 0.2808], ["O", "4a", 0.2694, 0.4937, 0.9811], ["O", "4a", 0.2897, 0.0074, 0.1972], ["O", "4a", 0.2975, 0.4886, 0.6608], ["O", "4a", 0.2981, 0.02, 0.8716], ["O", "4a", 0.3355, 0.3819, 0.8336], ["O", "4a", 0.4148, 0.0625, 0.5914], ["O", "4a", 0.4369, 0.2398, 0.9991], ["O", "4a", 0.441, 0.3445, 0.2892]], "relaxed_in": "r²SCAN", "starting_structure": "a measured one from the Crystallography Open Database"}, "values": {"refractive_index_at_long_wavelengths": 1.6, "electronic_permittivity": 2.56, "refractive_index_at_589_nm": 1.62, "refractive_index_at_589_nm_by_polarisation": {"at 6° from a": 1.61, "along b": 1.62, "nearly perpendicular to the ab plane": 1.62}, "birefringence_at_long_wavelengths": 0.013, "birefringence_at_589_nm": 0.015, "abbe_number": 50, "onset_of_direct_absorption_at_1_per_μm_eV": 5.58, "onset_above_band_gap_eV": 0.03, "onset_of_direct_absorption_at_10_per_μm_eV": 5.84, "direct_absorption_at_589_nm_per_μm": 0, "efficiency_of_an_ideal_solar_cell_0.5_μm_thick_by_direct_absorption_percent": 0.0}, "ground_state": {"method": "r²SCAN", "program": "dft", "energy_above_hull_meV_per_atom": 0, "magnetic_order": "none"}, "notes_on_the_results": {"notes": ["Every transition is moved up by 1.38 eV, which makes the least direct gap 5.55 eV, as in HSE06. That is also its band gap.", "The transition across r²SCAN's least direct gap, at the zone-boundary point k = (1, 0, 0), is forbidden or nearly so: its Kane energy 2|p|²/m is under 0.01 eV. The first transition at that point whose mean Kane energy is 1 eV or more lies 0.77 eV higher.", "The polarisations' onsets lie close together: their spread, from where one reaches 1 per μm to where all do, is 0.02 eV.", "Up to 13 eV, the mean ε₂, smoothed by 0.1 eV, has peaks of 2.0 at 6.2 eV, 1.8 at 8.5 eV and 2.3 at 11.9 eV."]}, "run_times": {"this_property": ["HSE06 single point with band energies (48 atoms, 9 k-points, bands at 5 k-points): 41 s on 16 vCPUs (AMD EPYC).", "r²SCAN single point with independent-particle optics (48 atoms, 30 k-points, 299 bands, k·p interpolation between the k-points): 74 s on 16 vCPUs (AMD EPYC).", "r²SCAN single point with independent-particle optics (48 atoms, 30 k-points, 1 k-point for the optics, 93 empty bands): 58 s on 16 vCPUs (AMD EPYC).", "Together these used 46 vCPU-minutes."]}}